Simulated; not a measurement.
{"material": "A free film of polar orthorhombic (Pca2₁) Hf0.5Zr0.5O2 with (010) faces, 6 layers of cations thick, at its crystal's own lattice, with 2 × (O added as a peroxide) on each face of the cell", "series": ["A free film of polar orthorhombic (Pca2₁) Hf0.5Zr0.5O2 with (010) faces, 6 layers of cations thick, at its crystal's own lattice, with both faces ended alike. What changes is the ending.", "A free film of a compound in the phase polar orthorhombic (Pca2₁) with (010) faces, 6 layers of cations thick, at its crystal's own lattice, with 2 × (O added as a peroxide) on each face of the cell. What changes is the compound.", "A free film of Hf0.5Zr0.5O2 with faces that come from the fluorite cube's {100}, 6 layers of cations thick, at its crystal's own lattice, with 2 × (O added as a peroxide) on each face of the cell. What changes is the phase and its face.", "A free film of polar orthorhombic (Pca2₁) Hf0.5Zr0.5O2 with (010) faces, 6 layers of cations thick, at its crystal's own lattice, with n × (O added as a peroxide) on each face of the cell. What changes is the number n."], "method": "Plane-wave PAW DFT in VASP 6.6.1, with static nuclei and a 600 eV cutoff, on a neutral periodic film of Zr6Hf6O28 with 14 Å of vacuum and a dipole correction. It was cut from the crystal's r²SCAN+rVV10 structure (indexed on a cell of 5.248, 5.039 and 5.061 Å at 90.0°, 90.2° and 90.0°), with a face of 5.061 × 5.248 Å at 90.2°. Hf and Zr fill alternate planes, which cross the film. Energies are on a 2×2 k-mesh that is shifted off Γ. Levels are on a 2×2 one with Γ, which can miss a band's edge, and so are HSE06's energies, as differences from r²SCAN+rVV10's. One-shot HSE06 is HSE06's energy and levels on r²SCAN+rVV10's orbitals, without self-consistency. There is no vibrational energy, substrate or electrode. The learned potential PET-MAD, with an electrostatic term of ours, relaxed 399 arrangements of a face on 1 cut of the crystal, with the inside held, and then 35 whole films. It also relaxed 7 starts made from the forms that like films take at another thickness or strain, in a smaller cell or in a like compound, or from its own with Hf and Zr exchanged. With steps from PET-MAD, r²SCAN+rVV10 relaxed 2 structures, and this is the lowest that keeps the phase. The others ended +0.06 eV from it. No larger cell was searched, and no other phase unless this film or a like one fell into it. Every atom was free, with no symmetry. The other functionals' values are single points on that structure and on its crystal's. By our own marks, a film keeps its phase if at most a twentieth of its middle layers' bonds break, as few are new, and as vectors they lie within 0.35 Å of the crystal's on average. A bond that moves by over 1.2 Å counts as broken.", "known_errors": ["We have no measured energy for this sort of ending.", "The crystals' ionisation energies in HSE06, one-shot or self-consistent, against 9 from photoemission on oxides and GaN: 7% off on average (our mark is 10%), and 3 are too large in size; the changes between them are 71% off (mark 50%), and 24 of 27 go the right way. This missed our marks.", "A search with twice the effort, from another seed, found a lower form, by over 0.02 J/m², in 3 of 34 films with an ending or moved ions that keep their phase. The largest gain was 0.09 J/m², or 8% of their mean surface energy.", "The records give the forms so found, but a film with no such start may have missed as much.", "In PBEsol, Quantum ESPRESSO's energies for each area differ from VASP's by 1.1% on average, in 82 of our bare films.", "On average over the 306 of our bare Hf0.5Zr0.5O2 films that had both, one-shot HSE06 differs from self-consistent HSE06 by 0.2% in the energy for each area, +0.05 eV (+0.6%) in the ionisation energy and +0.13 eV (+2.4%) in the gap."], "doubts": ["Some of these results are doubtful; see the notes after them."], "thickness_at_the_crystal's_density_nm": 1.51, "r²SCAN+rVV10_phase": "Of the 40 bonds that its middle has as cut, it has broken 0, and it has made 0 new. As vectors they lie 0.05 Å from the crystal's. The coordination there is 6.8. So it keeps its phase.", "energies": {"about": "The film's energy over that of its crystal and the gases, for the area of its two faces, so it's their mean. The cell takes up 2 O2, as free molecules at 0 K.", "surface_energy_J_per_m2": {"r²SCAN+rVV10": 2.255, "r²SCAN": 2.14, "PBEsol": 1.874, "LDA": 1.758, "one-shot HSE06": 2.203, "HSE06": 2.188, "spread_as_percent_of_the_main_value": 22}, "the_compound's_usual_phase": "monoclinic (P2₁/c)", "the_film's_energy_over_that_phase's_crystal_and_the_gases_meV_per_cation": {"r²SCAN+rVV10": 661.7, "r²SCAN": 645.9, "PBEsol": 573.1, "LDA": 529.1, "one-shot HSE06": 674.9, "HSE06": 671.0}, "its_own_crystal's_part_of_that_meV_per_cation": {"r²SCAN+rVV10": 38.7, "r²SCAN": 54.6, "PBEsol": 55.2, "LDA": 43.3, "one-shot HSE06": 66.1, "HSE06": 66.5}, "coverage": "7.53 × (O added as a peroxide) per nm²", "energy_of_the_change_from_the_bare_film_eV": {"for": "each (O added as a peroxide)", "r²SCAN+rVV10": 0.044, "r²SCAN": 0.148, "PBEsol": 0.058, "LDA": -0.221, "one-shot HSE06": 0.307, "HSE06": 0.298, "methods_agree_on_the_sign": "no"}}, "r²SCAN+rVV10_stress": {"about": "The film's stress beyond its crystal's, as the mean of its two faces. It's positive where a face would shrink, and x is along the cell's first axis."}, "r²SCAN+rVV10_polarisation": {"cations'_mean_shift_against_the_anions_along_x_y_and_the_normal_A": {"in_the_crystal": [-0.288, 0.015, 0.0], "in_the_film's_middle": [-0.279, 0.014, 0.002]}, "about_that_shift": "The film's is the crystal's, plus the mean change in each middle cation's offset from the centre of the 8 anions that are its nearest in the unstrained crystal.", "that_shift_in_the_middle_along_the_crystal's_as_percent_of_it": 97}, "levels_eV": {"about_the_edges": "Against the vacuum beside each face. The film's own edges are its last filled and first empty levels, wherever in the film they lie. The crystal's edges are those of the bulk, placed by the mean potential at the middle layers' cations, so they leave out surface states and confinement.", "the_film's_own_edges": {"r²SCAN+rVV10": {"top": {"ionisation_energy": 7.99, "electron_affinity": 5.03}, "bottom": {"ionisation_energy": 6.83, "electron_affinity": 3.86}, "gap": 2.96}, "one-shot HSE06": {"top": {"ionisation_energy": 8.77, "electron_affinity": 4.46}, "bottom": {"ionisation_energy": 7.6, "electron_affinity": 3.3}, "gap": 4.31}, "HSE06": {"top": {"ionisation_energy": 8.81, "electron_affinity": 4.69}, "bottom": {"ionisation_energy": 7.51, "electron_affinity": 3.39}, "gap": 4.11}}, "the_crystal's_edges": {"r²SCAN+rVV10": {"top": {"ionisation_energy": 9.36, "electron_affinity": 4.79}, "bottom": {"ionisation_energy": 8.2, "electron_affinity": 3.62}, "gap": 4.57}, "one-shot HSE06": {"top": {"ionisation_energy": 10.12, "electron_affinity": 4.32}, "bottom": {"ionisation_energy": 8.95, "electron_affinity": 3.15}, "gap": 5.8}, "HSE06": {"top": {"ionisation_energy": 10.28, "electron_affinity": 4.56}, "bottom": {"ionisation_energy": 8.98, "electron_affinity": 3.26}, "gap": 5.71}}, "change_in_the_crystal's_ionisation_energy_from_the_bare_film_as_the_faces'_mean": {"r²SCAN+rVV10": 1.06, "one-shot HSE06": 1.05, "HSE06": 1.16, "methods_agree_on_the_sign": "yes"}, "a_triplet's_energy_over_this_state_in_r²SCAN+rVV10": "about 2.9. "}, "r²SCAN+rVV10_structure": {"about": "Coordinations are Hoppe's effective ones, with their weighted bond lengths. An anion's charge is Bader's, with its hydrogens'. A face's anions are those down to 1.2 Å under its outer layer of cations.", "space_group_within_0.05_A": "P1", "its_cut_leaves_two_like_faces": true, "the_crystal": {"coordination": 6.8, "bond_A": 2.139, "bader_charge_e": 2.67, "anions": ["4 O on 3 cations at 2.11 Å, -1.33 e", "4 O on 4 cations at 2.18 Å, -1.34 e"]}, "layers_of_cations_from_the_top": {"coordination": [6.5, 6.7, 6.8, 6.7, 6.4, 7.3], "bond_A": [2.111, 2.139, 2.139, 2.134, 2.126, 2.233], "bader_charge_e": [2.59, 2.67, 2.67, 2.67, 2.67, 2.66]}, "spacings_between_them_A": [2.353, 2.693, 2.353, 2.682, 2.44], "their_changes_from_the_crystal's_percent": [0.4, -0.1, 0.4, -0.5, 4.1], "each_face's_anions_and_any_foreign_ones_inside": {"top": ["3 O on 4 cations at 2.18 Å, -1.34 e", "2 O of a peroxide on 1 cation at 1.97 Å, -0.59 e", "2 O of a peroxide on 2 cations at 2.14 Å, -0.65 e"], "bottom": ["2 O on 4 cations at 2.18 Å, -1.30 e", "4 O of a peroxide on 2 cations at 2.33 Å, -0.69 e"]}, "cell_A": [[5.061, 0.0, 0.0], [-0.019, 5.248, 0.0], [0.0, 0.0, 29.0]], "fractional_positions": {"O": "0.0464 0.3895 0.7589; 0.8735 0.1797 0.7575; 0.5687 0.6576 0.7453; 0.3603 0.8579 0.7405; 0.4968 0.2568 0.6741; 0.9972 0.2271 0.6705; 0.9875 0.7384 0.6669; 0.4883 0.7425 0.6531; 0.6022 0.1295 0.5917; 0.1126 0.3631 0.5907; 0.1003 0.8559 0.5688; 0.6122 0.6224 0.5642; 0.9978 0.2306 0.4986; 0.4931 0.2657 0.4980; 0.9982 0.7314 0.4856; 0.4933 0.7685 0.4849; 0.5932 0.1331 0.4162; 0.0950 0.3539 0.4152; 0.1048 0.8567 0.3939; 0.6038 0.6284 0.3929; 0.9973 0.2214 0.3207; 0.4923 0.2819 0.3198; 0.5005 0.7920 0.3143; 0.0051 0.7121 0.3135; 0.8496 0.9164 0.2419; 0.1462 0.3862 0.2412; 0.6409 0.1134 0.2411; 0.3494 0.5899 0.2411", "Zr": "0.7263 0.9747 0.7078; 0.7490 0.4667 0.6246; 0.7437 0.9669 0.5327; 0.7442 0.4698 0.4511; 0.7558 0.9768 0.3591; 0.7386 0.4938 0.2740", "Hf": "0.2494 0.5170 0.7049; 0.2439 0.0247 0.6259; 0.2465 0.5287 0.5321; 0.2427 0.0294 0.4514; 0.2528 0.5243 0.3584; 0.2402 0.0131 0.2753"}}, "notes_on_the_results": {"doubts": ["The bare film that its change counts from is only metastable, 0.40 J/m² over one that has left the phase, in r²SCAN+rVV10."]}, "run_times": ["a crystal's r²SCAN+rVV10 relaxation in VASP, with steps from PET-MAD, 2 runs (12 atoms): 255 to 281 s each on 16 vCPUs (AMD EPYC, Intel Xeon).", "a search of the faces with the learned potential PET-MAD, 5 runs (36 to 40 atoms): 157 to 214 s each on 16 vCPUs (AMD EPYC, Intel Xeon).", "a film's r²SCAN+rVV10 relaxation in VASP, with steps from PET-MAD, 7 runs (36 to 40 atoms): 579 to 1,820 s each on 16 vCPUs (AMD EPYC, Intel Xeon).", "relaxations with the learned potential PET-MAD, 10 runs (36 to 40 atoms): 27 to 117 s each on 8 vCPUs (AMD EPYC, Intel Xeon).", "a film's single points in VASP, in r²SCAN+rVV10, r²SCAN, PBEsol and the LDA, with Bader's charges by critic2, 2 runs (36 to 40 atoms): 504 to 606 s each on 16 vCPUs (AMD EPYC, Intel Xeon).", "a film's r²SCAN+rVV10 single point in VASP, as a triplet (40 atoms): 1,197 s on 16 vCPUs (AMD EPYC).", "a film's one-shot HSE06 single point in VASP, after one in r²SCAN+rVV10, 2 runs (36 to 40 atoms): 392 to 394 s each on 16 vCPUs (AMD EPYC, Intel Xeon).", "a film's HSE06 single point in VASP, after one in r²SCAN+rVV10, 2 runs (36 to 40 atoms): 1,589 to 1,967 s each on 32 vCPUs (AMD EPYC).", "a crystal's single points in VASP, in r²SCAN+rVV10, r²SCAN, PBEsol and the LDA, with Bader's charges by critic2 (12 atoms): 218 s on 8 vCPUs (AMD EPYC).", "a crystal's one-shot HSE06 single point in VASP, after one in r²SCAN+rVV10, 3 runs (12 atoms): 122 to 210 s each on 8 vCPUs (AMD EPYC).", "a crystal's HSE06 single point in VASP, after one in r²SCAN+rVV10 (12 atoms): 890 s on 16 vCPUs (AMD EPYC).", "a crystal's single points in VASP, in r²SCAN+rVV10, r²SCAN, PBEsol and the LDA, with Bader's charges by critic2, 2 runs (12 atoms): 169 to 322 s each on 16 vCPUs (AMD EPYC).", "a crystal's HSE06 single point in VASP, after one in r²SCAN+rVV10, 2 runs (12 atoms): 929 to 1,161 s each on 32 vCPUs (AMD EPYC).", "a molecule's r²SCAN+rVV10 relaxation in VASP, with steps from PET-MAD, and its single points in the other functionals (2 atoms): 832 s on 16 vCPUs (AMD EPYC)."]}